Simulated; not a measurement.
{"formula": "Fe2O3", "space_group": "Pbcn", "property": "electronic permittivity and Born charges", "method": {"name": "HSE06 perturbation theory, with the ions held, on the structure from r²SCAN+U (U = 2.5 eV on Fe), in its magnetic order", "program": "dft", "known_error": "In our tests of HSE06 on 15 magnetic insulators, beside four in which it gave no value or didn't finish, the electronic permittivity was typically 6% from the measured one, and no crystal's mean error was much over 10%, except in two compounds of Eu, whose values were 20 and 51% too high."}, "notes": ["The indices and the reflectance, at normal incidence, hold well below the gap and above the vibrations, and the polarisability is by Clausius and Mossotti's relation. A single permittivity is a mean over directions, and the single index and the reflectance follow from the mean electronic permittivity. The principal indices are listed lowest first, and the birefringence is their spread.", "Tensors have x along a and y in the plane of a and b, and a Born tensor is that of the atom at its site's listed position, with a row for each direction of the field. An element's sites are numbered in the structure's order.", "The structure's stability wasn't tested in HSE06.", "The remaining notes are on the crystal's structure and ground state.", "A real form can lie above another if it is made at high pressure or temperature. DFT can also misrank two forms, as r²SCAN puts rutile above anatase, and hcp Co above bcc.", "In our tests on oxides, the gap in r²SCAN with a U missed measured ones by 0.5 eV on average, and was about as often too wide as too narrow.", "r²SCAN+U can choose the wrong magnetic order, or give one to a crystal that really has none."], "structure": {"cell": {"a": 7.423, "b": 5.07, "c": 5.242}, "sites": [["Fe", "8d", 0.113, 0.2479, 0.0274], ["O", "4c", 0, 0.9527, 0.25], ["O", "8d", 0.1538, 0.393, 0.4001]], "relaxed_in": "r²SCAN+U (U = 2.5 eV on Fe)", "starting_structure": "a calculated one from the Materials Project"}, "values": {"electronic_permittivity": 6.34, "refractive_index": 2.52, "principal_refractive_indices": [2.467, 2.495, 2.589], "birefringence": 0.122, "reflectance_below_the_gap": 0.186, "electronic_polarisability_Å3_per_formula_unit": 7.54, "electronic_permittivity_tensor": [[6.22, 0, 0], [0, 6.7, 0], [0, 0, 6.09]], "born_charges_e": [{"site": "Fe", "mean": 3.93, "tensor": [[3.91, 0.07, -0.24], [0.16, 4.17, 0.34], [-0.25, 0.22, 3.72]]}, {"site": "O1", "mean": -2.59, "tensor": [[-1.99, 0, -0.3], [0, -2.92, 0], [-0.29, 0, -2.86]]}, {"site": "O2", "mean": -2.64, "tensor": [[-2.91, 0.25, -0.37], [0.1, -2.71, -0.4], [-0.14, -0.44, -2.29]]}]}, "measured": ["Measured on Fe2O3 (α, R-3c): electronic permittivity 6.7 (along c, 298 K, infrared-active phonon modes).", "Measured on Fe2O3 (R-3c): refractive index 3.01 (at 589 nm, 298 K).", "Measured on Fe2O3 (trigonal, R-3c): refractive index 3.042 (293 K).", "Measured on Fe2O3 (α, R-3c): refractive index 3.05 (at 500 nm, interference layer reflectometry).", "Measured on Fe2O3 (hematite, R-3c): size of the birefringence 0.28 (at 589 nm, approximate).", "Measured on Fe2O3 (hematite, R-3c): size of the birefringence 0.287.", "Measured on Fe2O3 (hematite, R-3c): size of the birefringence 0.28 (at 589 nm, uniaxial negative)."], "ground_state": {"method": "r²SCAN+U", "program": "dft", "energy_above_hull_meV_per_atom": 58, "magnetic_order": "antiferromagnetic"}, "notes_on_the_results": {"notes": ["The remaining notes are on the crystal's structure and ground state.", "The crystal lies 58 meV per atom above another structure of this formula, a measured one (COD 2101167) in space group R-3c."]}, "run_times": {"this_property": ["HSE06 single point (20 atoms, 24 k-points, spin-polarised): 93 s on 16 vCPUs (AMD EPYC).", "HSE06 DFPT permittivity and Born charges with their ground state (20 atoms, 24 k-points, spin-polarised): 9.1 min on 16 vCPUs (AMD EPYC).", "Together these used 2.8 vCPU-hours."]}}